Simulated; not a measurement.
{"formula": "Ir2ZrGa", "space_group": "I4/mmm", "property": "Mössbauer parameters", "of": {"nucleus": "193Ir"}, "method": {"name": "r²SCAN", "program": "dft", "known_error": "These runs use's own PAW data, which differ from the ground state's."}, "notes": ["Spin–orbit coupling is left out, which can move the gradients at and beside Ir. In our tests it moved some heavy elements' by next to nothing, and Bi's in Bi₂Se₃ by over half."], "structure": {"cell": {"a": 4.2, "c": 7.165}, "sites": [["Ir", "4d", 0, 0.5, 0.25], ["Zr", "2a", 0, 0, 0], ["Ga", "2b", 0, 0, 0.5]], "relaxed_in": "r²SCAN", "starting_structure": "a calculated one from the Open Quantum Materials Database"}, "values": {"sites": {"Ir": {"isomer_shift_mm_per_s": -0.01, "quadrupole_splitting_mm_per_s": 2.03, "Vzz_1e21_V_per_m2": 13.1, "asymmetry": 0, "Vzz_axis": "along c"}}}, "ground_state": {"method": "r²SCAN", "program": "dft", "energy_above_hull_meV_per_atom": 8, "magnetic_order": "none"}, "notes_on_the_results": {"notes": ["The parameters are for atoms at rest. Velocities are for the γ ray of 73 keV. The splitting has the sign of eQVzz, for the ground level's tabulated quadrupole moment Q of +751 mb (Stone, IAEA, INDC(NDS)-0833, 2021).", "By Löwdin's projections in the DFT code, Ir's d orbitals hold 8.05 electrons, and dxy + dx²−y² − (dxz + dyz)/2 − dz² is −0.09, with z along the axis of Vzz. These counts move charge from anions to cations, so they compare only between sites with like neighbours, and to about 0.03 electron. A positive imbalance makes Vzz more positive, but uneven p orbitals, which aren't counted, often outweigh it.", "The isomer shift is against Ir metal, from the density at the nucleus by a straight line that is fitted to the measured shifts of 7 sites. So few sites make the known error itself unsure, and five of them are complex ions, which we calculated in salts of our own choice."]}, "run_times": {"this_property": ["r²SCAN single point with electric field gradients (4 atoms, 16,000 k-points): 2.5 min on 4 vCPUs (Intel Xeon).", "r²SCAN single point with electric field gradients on a coarser k-mesh as a check (4 atoms, 6,400 k-points): 51 s on 4 vCPUs (Intel Xeon).", "r²SCAN single point (4 atoms, 3,456 k-points): 23 s on 4 vCPUs (AMD EPYC).", "Together these used 15 vCPU-minutes."]}}